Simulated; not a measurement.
{"formula": "La8NiCu2", "space_group": "C2/m", "property": "electric field gradients and quadrupole couplings", "method": {"name": "r²SCAN", "program": "our DFT code", "known_error": "In our tests on 74 crystals, 83 quadrupole couplings of various elements lay typically 10% from the measured ones, and within 25% four times in five, though small ones can be far off."}, "notes": ["The gradients are for atoms at rest. Vzz is the tensor's principal value of largest size. A coupling is the size of eQVzz/h, for the isotope's tabulated quadrupole moment Q (Stone, IAEA, INDC(NDS)-0833, 2021). A site's number counts its element's sites in the structure's order.", "The gradient at Ni is less sure than the known error says. In our repeats of gradients over 0.3 × 10²¹ V/m² that passed our other checks, our DFT code's and VASP's sizes differed by over a quarter at 17 of 48 sites of Ni and 12 of 44 of Ir, against 4% of all others."], "caution": "Some of these results are doubtful; see the notes after them.", "structure": {"cell": {"a": 18.563, "b": 5.111, "c": 6.921, "beta": 102.04}, "sites": [["La", "4i", 0.0861, 0, 0.4436], ["La", "4i", 0.1646, 0, -0.0299], ["La", "4i", 0.3007, 0, 0.6555], ["La", "4i", 0.4692, 0, 0.1986], ["Ni", "2a", 0, 0, 0], ["Cu", "4i", 0.3125, 0, 0.2522]], "relaxed_in": "r²SCAN", "starting_structure": "a calculated one from the Alexandria database"}, "values": {"sites": {"La1": {"Vzz_1e21_V_per_m2": -10.2, "asymmetry": 0.52, "isotope": "139La", "quadrupole_coupling_size_MHz": 50.9, "highest_NQR_line_MHz": 10.6}, "La2": {"Vzz_1e21_V_per_m2": -4.65, "asymmetry": 0.94, "isotope": "139La", "quadrupole_coupling_size_MHz": 23.2, "highest_NQR_line_MHz": 4.5}, "La3": {"Vzz_1e21_V_per_m2": 5.35, "asymmetry": 0.15, "isotope": "139La", "quadrupole_coupling_size_MHz": 26.7, "highest_NQR_line_MHz": 5.7}, "La4": {"Vzz_1e21_V_per_m2": -2.0, "asymmetry": 0.58, "isotope": "139La", "quadrupole_coupling_size_MHz": 9.96, "highest_NQR_line_MHz": 2.06}, "Ni": {"Vzz_1e21_V_per_m2": 1.93, "asymmetry": 0.87, "isotope": "61Ni", "quadrupole_coupling_size_MHz": 7.55, "highest_NQR_line_MHz": 4.23}, "Cu": {"Vzz_1e21_V_per_m2": -2.4, "asymmetry": 0.38, "Vzz_axis": "along b", "isotope": "63Cu", "quadrupole_coupling_size_MHz": 12.8, "highest_NQR_line_MHz": 6.54}}}, "ground_state": {"method": "r²SCAN", "program": "our DFT code", "energy_above_hull_meV_per_atom": 34, "magnetic_order": "none"}, "notes_on_the_results": {"notes": ["By Löwdin's projections, Cu's d orbitals hold 9.65 electrons, and dxy + dx²−y² − (dxz + dyz)/2 − dz² is 0.00, with z along the axis of Vzz. These counts move charge from anions to cations, so they compare only between sites with like neighbours, and to about 0.03 electron. A positive imbalance makes Vzz more positive, but uneven p orbitals, which aren't counted, often outweigh it.", "At La1, La2, La3, La4 and Ni, a coarser mesh of k-points may change the gradient by up to a quarter, or by 0.04 × 10²¹ V/m² where it is small.", "Where the asymmetry is near 1, Vzz's sign and axis say little."]}, "run_times": {"this_property": ["Our DFT code, r²SCAN single point with electric field gradients, 2 runs (11 atoms): 17 s (280 k-points) and 36 s (675 k-points) on 16 vCPUs (AMD EPYC).", "Our DFT code, r²SCAN single point (11 atoms, 280 k-points): 30 s on 16 vCPUs (AMD EPYC).", "Together these used 22 vCPU-minutes."]}}